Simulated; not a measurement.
{"formula": "RbGeVSe3", "space_group": "P2_1/m", "property": "Bader charges", "method": {"name": "r²SCAN+rVV10, with Bader's analysis of the density", "program": "our DFT code", "known_error": "In our tests on over 100 crystals, our DFT code's and VASP's mean charges of an element differed by 0.01 e in the median, and by about 0.3 e at most, in perchlorates, where our DFT code's match a calculation with all the electrons."}, "notes": ["Sites are numbered by element in the order of the structure's list, and are given only where an element's atoms differ by 0.05 e or more.", "A Bader charge is not an oxidation state: in a salt it's usually smaller, and in an alloy it also counts how the atoms share the space.", "Our own script averages the atoms' charges, and gives any maximum of the density on a bond between two like atoms of a non-metal or metalloid to those atoms.", "The remaining notes are on the crystal's structure and ground state.", "r²SCAN+rVV10 can choose the wrong magnetic order, or give one to a crystal that really has none."], "caution": "The crystal's structure or ground state is in some doubt; see the notes after the results.", "structure": {"cell": {"a": 8.551, "b": 3.8, "c": 10.493, "beta": 113.11}, "sites": [["Rb", "2e", 0.058, 0.25, 0.2695], ["Ge", "2e", 0.428, 0.25, 0.558], ["V", "2e", 0.5248, 0.25, 0.1324], ["Se", "2e", 0.2947, 0.25, 0.9031], ["Se", "2e", 0.6371, 0.25, 0.7933], ["Se", "2e", 0.749, 0.25, 0.4016]], "relaxed_in": "r²SCAN+rVV10", "starting_structure": "a calculated one from the Open Quantum Materials Database"}, "values": {"mean_charges_e": {"Rb": 0.81, "Ge": 0.57, "V": 1.38, "Se": -0.92}, "charges_of_unlike_sites_e": {"Se1": -1.0, "Se2": -0.91, "Se3": -0.84}, "mean_basin_volumes_Å3": {"Rb": 27.8, "Ge": 18.1, "V": 10.8, "Se": 32.2}}, "ground_state": {"method": "r²SCAN+rVV10", "program": "our DFT code", "energy_above_hull_meV_per_atom": 31, "magnetic_order": "ferromagnetic", "kind_of_order_is_decided_in_this_method": false}, "notes_on_the_results": {"notes": ["The basins leave out 2% of the cell, where the density is under 0.001 electrons per bohr³.", "The remaining notes are on the crystal's structure and ground state.", "The magnetic order is undecided, since the lowest states are too close to rank with confidence.", "Calculated moments can open a gap as narrow as this crystal's in one that is really a metal, as r²SCAN's do in TaSe₂, though a real gap may also be wider."]}, "run_times": {"this_property": ["Our DFT code, r²SCAN+rVV10 single point with Bader charges (12 atoms, 120 k-points, spin-polarised): 67 s on 16 vCPUs (Intel Xeon)."]}}